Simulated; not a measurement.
{"formula": "Mg4IrZn", "space_group": "I4/mcm", "property": "optical response and colour of a metal", "method": {"name": "r²SCAN", "program": "dft", "known_error": "In our tests on 21 metals, its reflectance near 633 nm missed the measured one by 4 percentage points in the median, but by 19 to 28 in copper, TiN and AuAl₂, and in an earlier test by 38 in VN."}, "notes": ["The spectrum is that of independent particles, without local fields or spin–orbit coupling. The free electrons' damping isn't calculated, but taken as 0.1 eV. The transitions between bands are smeared by 0.1 eV, and their lifetimes, which would smooth peaks and dips, are left out.", "A reflectance is a flat surface's at normal incidence, and the colour is that of its mirror reflection in daylight. They and ε are means over polarisations. The film is free-standing and has that mean ε, and the sunlight is AM1.5G. The sphere is far smaller than the wavelength, and a value for a range is a mean over photon energy. The dip is the lowest clear local minimum from 390 to 750 nm, and its place is only rough.", "The lowest plasmon is taken as the first energy at which ε₁ rises through zero with an ε₂ under 2, or under 5 if that zero is sharp. The strongest peak of energy loss can lie far higher. Over 8 eV ε₁ often grazes zero, so the plasmon can be many eV wide, and another zero could have counted. Its energy hasn't been tested against measurement."], "structure": {"cell": {"a": 6.474, "c": 10.941}, "sites": [["Mg", "16l", 0.1742, 0.6742, 0.138], ["Ir", "4a", 0, 0, 0.25], ["Zn", "4c", 0, 0, 0]], "relaxed_in": "r²SCAN", "starting_structure": "a calculated one from the Alexandria database"}, "values": {"unscreened_plasma_energy_of_free_electrons_eV": 5.71, "least_unscreened_plasma_energy_over_polarisations_eV": 5.07, "polarisation_of_plasmon_and_onset": "across c", "lowest_plasmon_eV": 12.05, "interband_onset_eV": null, "reflectance_percent": {"450 nm": 54, "550 nm": 63, "633 nm": 71, "650 nm": 71}, "permittivity_at_633_nm": {"ε1": -8.0, "ε2": 14}, "dip_in_reflectance": {"wavelength_nm": 400, "reflectance_percent": 52}, "interband_ε2": {"0.5 eV": 29, "0.75 eV": 34, "1 eV": 29, "1.25 eV": 24, "1.5 eV": 18, "2 eV": 13, "3 eV": 10, "5 eV": 3.5}, "plasmonic_quality_−ε1/ε2_at_633_nm": 0.56, "colour_CIELAB": {"L*": 84, "a*": 2, "b*": 9, "C*": 9}, "sunlight_absorbed_by_an_opaque_piece_percent": 32, "daylight_through_a_10_nm_film_percent": 31, "width_of_hyperbolic_range_eV": 0.0, "absorption_of_a_small_sphere_in_water_um2_per_um3": {"400 to 700 nm": 23, "700 to 1350 nm": 4.5}, "mean_interband_ε2_from_800_to_2500_nm": 27}, "ground_state": {"method": "r²SCAN", "program": "dft", "energy_above_hull_meV_per_atom": 64, "magnetic_order": "none"}, "notes_on_the_results": {"notes": ["The free electrons' plasma energy is 5.71 eV (6.0 across c and 5.1 along c). The plasmon is given for light polarised across c, where the crystal conducts best. With the transitions between bands, the lowest plasmon lies at 12.05 eV, where that polarisation's ε₁ rises through zero and ε₂, with the free electrons' part, is 0.88.", "Up to 8 eV, the mean ε₂ of the transitions between bands has a local peak of 40 at 0.8 eV. For light polarised across c, the ε₂ of the transitions between bands is already over 1 at 0.3 eV, the lowest energy that is looked at, so no onset is given. A clear window, in which it stays under 1 just above the plasmon, is looked for only where the plasmon lies under 5 eV.", "At 633 nm, by axis, ε is −14 + 8.3i across c and 4.4 + 26i along c. Depending on the polarisation, it reflects 78% across c and 55% along c, a contrast of 23 points.", "The absorption of a small sphere of it in water has no strong, clear peak between 0.5 and 5 eV, but rises to 152 μm² per μm³ by 5 eV. The sphere's plasmon needs ε₁ near −3.5 and a small ε₂.", "From 1.41 eV to 2.31 eV, ε₁ is negative for one polarisation and positive for another. But to count as hyperbolic it has to be larger in size than ε₂ in both, and no such range is 0.05 eV wide. Within that stretch it comes nearest at 1.76 eV, where ε is −19 + 13i across c and 8.2 + 20i along c."]}, "run_times": {"this_property": ["r²SCAN single point with independent-particle optics (12 atoms, 245 k-points, 149 bands, k·p interpolation between the k-points): 83 s on 4 vCPUs (AMD EPYC)."]}}